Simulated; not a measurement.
{"formula": "Cu2InAlSe2S2", "space_group": "P1", "property": "Pockels effect", "method": {"name": "r²SCAN perturbation theory for χ⁽²⁾, the Raman tensors, the Born charges and the vibrations at Γ, in a clamped cell at 0 K and at low optical frequency", "program": "The DFT code, with our own scripts for combining those by Veithen, Gonze and Ghosez's formula", "known_error": "In our tests on three crystals whose gaps in r²SCAN are under 1.5 eV, CdSe's r was 0.9 times the measured one, GaAs's 1.4 times, and CuCl's had the wrong sign."}, "notes": ["r is in Voigt's notation, with x along a, y along b and z normal to both. Symmetry gives the entries that aren't listed, and all change sign in the inverted crystal.", "Each largest value is over all polarisations of the light and directions of the field. The field's sense, which isn't given, is the one that makes r positive, and its parts' signs follow that.", "A field E changes the refractive index n by −n³rE/2.", "Copper's filled 3d levels lie too high in r²SCAN, which often makes the gap far too narrow, so the electrons' response may be several times too large.", "The electrons' and the ions' parts are given for the six largest entries only.", "The remaining notes are on the crystal's structure and ground state.", "r²SCAN puts Cu's and Ag's filled d levels too high, so such a compound's gap is typically 0.6 to 1.1 eV too narrow, and can close."], "structure": {"cell": {"a": 5.549, "b": 5.551, "c": 6.771, "alpha": 114.16, "beta": 113.85, "gamma": 89.99}, "sites": [["Cu", "1a", 0, 0, 0], ["Cu", "1a", 0.2832, 0.7797, 0.4997], ["In", "1a", 0.7431, 0.2795, 0.4994], ["Al", "1a", 0.5016, 0.5426, 0.9993], ["Se", "1a", 0.1521, 0.1461, 0.7635], ["Se", "1a", 0.8877, 0.4157, 0.2354], ["S", "1a", 0.3633, 0.8808, 0.2343], ["S", "1a", 0.6178, 0.6704, 0.7644]], "relaxed_in": "r²SCAN", "starting_structure": "a calculated one from the Open Quantum Materials Database"}, "values": {"largest_r_pm_per_V": 4.01, "largest_n3r_pm_per_V": 87.3, "largest_n3r_over_the_permittivity_along_the_field_pm_per_V": 8.47, "of_the_largest_r": {"light_polarised": "at θ = 54° from z and φ = −26° from x", "field": "at θ = 52° from z and φ = −26° from x", "electrons_part_pm_per_V": 3.15, "ions_part_pm_per_V": 0.85, "clamped_permittivity_along_the_field": 10.3, "vibrations_that_give_most": [{"frequency_cm-1": 207, "part_pm_per_V": -0.63, "kinetic_energy": "52% on Se, 17% on S, 14% on In and 10% on Al"}, {"frequency_cm-1": 267, "part_pm_per_V": 0.53, "kinetic_energy": "78% on S and 15% on Cu"}, {"frequency_cm-1": 304, "part_pm_per_V": 0.49, "kinetic_energy": "85% on S"}]}, "r_pm_per_V": {"r41": 1.52, "r52": 1.51, "r63": 1.5, "r51": -1.28, "r11": -1.22, "r13": -1.21, "r42": 1.09, "r53": -1.07, "r23": 1.05, "r31": -0.82, "r43": 0.55, "r22": 0.54, "r62": -0.39, "r32": 0.37, "r12": 0.33, "r61": 0.28, "r21": -0.22, "r33": -0.15}, "electrons_parts_pm_per_V": {"r41": 0.4, "r52": 0.39, "r63": 0.4, "r51": -1.4, "r11": -1.17, "r13": -1.39}, "ions_parts_pm_per_V": {"r41": 1.12, "r52": 1.12, "r63": 1.1, "r51": 0.12, "r11": -0.05, "r13": 0.18}, "refractive_indices_for_light_polarised": {"at θ = 40° from z and φ = 176° from x": 2.738, "at θ = 90° from z and φ = −93° from x": 2.766, "at θ = 50° from z and φ = −3° from x": 2.796}}, "ground_state": {"method": "r²SCAN", "program": "dft", "energy_above_hull_meV_per_atom": 42, "magnetic_order": "none"}, "notes_on_the_results": {"notes": ["The electrons' response keeps r²SCAN's own gap, which is about 0.9 eV on its k-mesh, though a mesh can miss the band edges. The cell is clamped, as above its acoustic resonances, so the part that a piezoelectric strain adds is left out.", "The product n³r is largest for about the same light and field as r.", "The ratio of n³r to the clamped permittivity along the field is largest for about the same light and field as r."]}, "run_times": {"this_property": ["r²SCAN DFPT Raman tensors and χ⁽²⁾ with their ground state (8 atoms, 4×4×4 k-mesh, 1,089-point k-mesh for the density and further k-points of its own for the field's response): 39 min on 16 vCPUs (AMD EPYC).", "r²SCAN DFPT Γ-point phonons, permittivity and Born charges with their ground state (8 atoms, 150 k-points, 800-point k-mesh for the density and further k-points of its own for the field's response): 4.8 min on 16 vCPUs (AMD EPYC).", "Together these used 12 vCPU-hours."]}}